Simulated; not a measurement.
{"material": "amorphous SiO₂/largely crystalline HfO₂ with an oxide layer of 50% Dy and 50% Ra", "family": "dipole layers between amorphous silica and largely crystalline hafnia", "design": {"dopant": "Dy", "codopant": "Ra", "share": 50}, "added_cations_1e14_per_cm2": {"Dy": 3.63, "Ra": 3.63}, "method": "Learned potentials made this structure. NEP89 quenched the two films, and PET-MAD relaxed them, and then, with every mass set to 25 u, melted the middle of the stack at 5000 K, held it at 3200 K for 4.5 ps, cooled it to 1400 K in 9 ps and then to 100 K, and relaxed it. r²SCAN in our DFT code at 500 eV (PAW, Γ point, dipole correction) then relaxed it for up to 12 steps, towards 0.12 eV/Å. Atoms tagged 0 stayed where the potentials put them, and those tagged 2 moved as one body. The undoped stacks' and crystalline oxides' values were calculated beforehand in our DFT code, with the same PAW files. A threshold shift is the vacuum step of a blank, which is the same stack with a layer of HfO₂, less this stack's. The learned potential is poor for open 4f shells, so it melted Y in place of Dy, and only the DFT relaxation tells the two apart. There Dy is trivalent, with its 4f electrons held in the core, so their levels are left out of the gap.", "check_against_measurements": "This method missed its check: for six elements, differences between mean shifts were 0.32 V off, where 0.25 was allowed and predicting no change gives 0.44. That supports a large change's direction, and not its size. The other quantities are unchecked. Measured with Dy alone, in other stacks: about −0.25 V from a 1 nm cap, of which an unknown share reached the interface (Van Elshocht et al., Journal of Vacuum Science and Technology B 27, 209, 2009). No measured shift was compared for Ra.", "limits": "There is no silicon channel, gate metal or fixed charge, and the layer was put at the interface by hand. The potentials have no explicit long-range electrostatics. PET-MAD's energies favour large dipoles more than r²SCAN's do, so it probably exaggerates differences between layers. The slab's free faces can set its gap. The melt's height is fixed by an assumed volume for each oxide, which the added thickness mostly repeats.", "note": "This is one small glass. Its step scatters from glass to glass by 0.6 to 1.2 V, depending on the layer, so only the mean of many is a prediction. A state's shares are as our DFT code divides it among the atoms, and another division would give other shares.", "caution": "Some of these results are doubtful; see the notes after them.", "zero_of_the_shifts": "The blank only adds HfO₂ to HfO₂, which should shift nothing, yet its vacuum step lies 0.26 ± 0.05 V from that of the stack with no layer, for an unknown cause. So the zero of these shifts is unsure by about that much, and those from the blank were mostly more negative than the measured ones.", "threshold_shift_of_all_cells_V": {"mean": -0.805, "standard_error": 0.084, "cells": 126, "mean_from_the_stack_with_no_layer": -0.534}, "r2SCAN": {"vacuum_step_hafnia_less_silica_eV": -0.236, "slab_gap_eV": 3.731, "highest_filled_state_shares": {"O": 0.94, "Si": 0.0, "Hf": 0.04, "Dy": 0.01, "Ra": 0.01}, "lowest_empty_state_shares": {"O": 0.64, "Si": 0.18, "Hf": 0.1, "Dy": 0.05, "Ra": 0.03}, "threshold_shift_V": -1.349, "largest_force_left_eV_per_angstrom": 0.1, "dopants": {"Dy": {"effective_coordination_number": 4.55, "oxygen_bond_angstrom": 2.207, "share_of_its_oxygens_on_Si": 0.44, "share_of_its_oxygens_on_Hf": 0.5}, "Ra": {"effective_coordination_number": 7.42, "oxygen_bond_angstrom": 2.905, "share_of_its_oxygens_on_Si": 0.04, "share_of_its_oxygens_on_Hf": 0.92}}, "Si_O_Si_bridges": 45, "oxygens_on_one_Si": 6, "O_O_bonds": 0}, "structure_from_the_learned_potentials": {"cell_angstrom": [10.5, 10.5, 30.0], "elements": "O O Si O O O O Si O O O Si O O O Si O Si Si O O O O O O O Si O Si Si O O O Si O O Si O Si O Si O O O O Si O O Si O Si O O O O Si O O Si O O Si Si O O Si Si O Si Si O O O Hf O Hf O Hf Hf Hf Hf Hf O O O O O Hf O O O O O O O Hf O Hf O Hf O Hf O O Hf O Hf O Hf O O O Hf O O O O Hf O O O O O Hf O Hf Hf O O O Hf O Hf O O O O Hf O Hf O O O O Dy Ra O Dy O O Ra O Dy O O Dy O O O O Ra Ra", "tags": "011101100111100111110100110110010101000001100110000011000111101100001101111222121222221211121211222122211122121111222122121211211211111122222121111111111111111111", "positions_angstrom": [[8.967, 6.445, 8.433], [10.292, 10.177, 13.136], [0.74, 3.211, 11.95], [4.815, 6.808, 10.02], [9.405, 0.626, 8.319], [2.534, 6.348, 14.189], [0.299, 6.91, 12.909], [9.169, 3.607, 6.564], [5.308, 5.463, 5.605], [4.85, 5.37, 12.271], [7.092, 9.402, 12.805], [7.973, 5.887, 11.21], [4.278, 8.179, 12.12], [7.286, 8.563, 8.197], [1.901, 3.538, 7.846], [0.888, 0.261, 12.164], [8.65, 10.24, 10.916], [2.009, 4.335, 9.24], [9.735, 10.304, 9.697], [3.028, 9.431, 10.018], [4.008, 9.13, 7.686], [3.605, 4.687, 9.39], [6.119, 5.39, 8.038], [0.86, 5.498, 9.106], [4.31, 0.398, 11.777], [7.97, 1.274, 13.108], [3.455, 10.267, 8.681], [9.298, 5.161, 10.605], [3.475, 9.522, 11.572], [6.698, 5.622, 6.486], [3.082, 10.198, 5.524], [0.549, 0.284, 10.538], [2.336, 0.606, 7.857], [7.501, 0.211, 11.962], [7.866, 4.524, 6.139], [1.33, 1.809, 12.548], [9.377, 0.523, 6.692], [7.292, 7.122, 6.13], [1.704, 3.716, 6.243], [3.676, 7.601, 5.39], [1.979, 0.696, 6.262], [2.165, 9.77, 12.472], [8.101, 6.148, 12.785], [3.804, 6.419, 7.57], [4.608, 0.813, 9.204], [5.779, 4.142, 11.685], [6.6, 1.022, 10.905], [8.884, 2.026, 6.24], [8.414, 7.812, 9.107], [9.402, 3.874, 8.149], [4.685, 5.792, 8.761], [0.396, 0.261, 6.115], [1.465, 3.449, 10.519], [6.839, 3.468, 12.702], [2.661, 4.949, 5.68], [9.754, 5.168, 9.054], [0.123, 4.007, 5.882], [1.054, 4.499, 12.934], [8.332, 2.845, 13.02], [2.554, 6.307, 11.525], [7.873, 7.412, 10.591], [7.172, 8.71, 6.563], [1.683, 6.087, 12.883], [4.889, 2.937, 11.022], [8.358, 9.813, 6.194], [4.127, 9.036, 6.069], [3.829, 6.07, 5.987], [2.122, 2.226, 5.686], [4.148, 6.64, 11.492], [5.054, 1.345, 10.681], [5.762, 9.239, 5.897], [9.752, 8.737, 9.262], [10.268, 5.425, 16.209], [5.588, 5.32, 20.502], [5.304, 0.488, 14.864], [3.89, 9.346, 23.075], [0.388, 5.464, 24.555], [2.137, 1.509, 24.178], [3.054, 6.736, 16.124], [7.385, 4.102, 23.085], [8.642, 9.056, 16.743], [2.138, 6.761, 24.183], [9.128, 5.512, 22.604], [7.39, 7.909, 24.61], [9.126, 0.261, 22.592], [0.388, 7.907, 24.606], [10.343, 9.324, 20.622], [0.387, 4.098, 23.08], [1.754, 7.298, 17.469], [4.986, 2.037, 17.227], [7.658, 9.087, 20.929], [5.641, 8.231, 22.794], [7.805, 2.556, 17.48], [2.137, 5.511, 22.6], [2.231, 4.393, 18.886], [0.871, 4.301, 17.387], [7.385, 2.656, 24.608], [7.387, 9.348, 23.075], [9.134, 2.985, 22.792], [8.904, 7.494, 20.447], [9.137, 8.231, 22.791], [0.386, 9.346, 23.077], [7.382, 0.214, 24.55], [0.486, 4.079, 21.039], [9.483, 1.381, 17.47], [8.509, 0.415, 15.941], [9.133, 1.511, 24.178], [5.636, 2.985, 22.794], [0.921, 8.577, 18.814], [5.639, 5.513, 22.602], [5.646, 4.01, 18.895], [3.978, 6.619, 20.229], [9.208, 3.46, 20.331], [4.655, 6.13, 17.153], [3.889, 0.212, 24.548], [2.139, 2.982, 22.789], [0.388, 2.655, 24.601], [8.784, 0.214, 20.361], [5.635, 0.262, 22.59], [3.888, 7.906, 24.606], [7.098, 6.664, 19.913], [2.138, 8.232, 22.791], [7.701, 1.913, 20.482], [5.639, 6.76, 24.188], [5.015, 0.813, 19.712], [4.494, 4.082, 17.08], [5.636, 1.507, 24.178], [8.683, 3.43, 14.463], [3.86, 4.192, 21.039], [0.38, 0.214, 24.548], [6.3, 1.974, 18.938], [10.073, 1.661, 19.535], [2.221, 5.59, 20.458], [0.619, 6.886, 20.15], [8.942, 7.873, 15.105], [2.5, 9.637, 19.081], [7.384, 5.465, 24.566], [9.136, 6.762, 24.187], [3.884, 2.654, 24.608], [3.888, 4.098, 23.082], [2.135, 0.259, 22.595], [5.87, 4.056, 15.737], [3.888, 5.464, 24.557], [10.481, 9.982, 17.54], [9.66, 5.436, 14.254], [2.532, 1.624, 20.166], [0.622, 2.403, 16.884], [5.768, 8.999, 14.724], [2.674, 4.513, 16.283], [7.45, 4.344, 20.988], [2.788, 0.474, 15.764], [9.598, 3.03, 11.997], [6.699, 2.015, 15.563], [9.128, 7.895, 18.506], [9.664, 4.36, 18.659], [9.141, 8.393, 13.015], [6.724, 8.611, 16.645], [3.826, 8.511, 15.585], [6.752, 4.951, 10.667], [7.938, 0.111, 18.539], [5.156, 8.785, 18.992], [7.67, 5.572, 17.282]]}, "structure_after_r2SCAN": {"cell_angstrom": [10.5, 10.5, 30.0], "elements": "O O Si O O O O Si O O O Si O O O Si O Si Si O O O O O O O Si O Si Si O O O Si O O Si O Si O Si O O O O Si O O Si O Si O O O O Si O O Si O O Si Si O O Si Si O Si Si O O O Hf O Hf O Hf Hf Hf Hf Hf O O O O O Hf O O O O O O O Hf O Hf O Hf O Hf O O Hf O Hf O Hf O O O Hf O O O O Hf O O O O O Hf O Hf Hf O O O Hf O Hf O O O O Hf O Hf O O O O Dy Ra O Dy O O Ra O Dy O O Dy O O O O Ra Ra", "tags": "011101100111100111110100110110010101000001100110000011000111101100001101111222121222221211121211222122211122121111222122121211211211111122222121111111111111111111", "positions_angstrom": [[8.967, 6.445, 8.433], [10.199, 10.129, 13.062], [0.648, 3.089, 11.847], [4.816, 6.822, 10.0], [9.405, 0.626, 8.319], [2.265, 6.145, 14.082], [0.231, 6.869, 12.59], [9.169, 3.607, 6.564], [5.308, 5.463, 5.605], [4.858, 5.382, 12.266], [7.081, 9.289, 12.75], [7.934, 5.847, 11.188], [4.232, 8.147, 12.128], [7.286, 8.563, 8.197], [1.901, 3.538, 7.846], [0.845, 0.204, 12.151], [8.606, 10.272, 10.879], [1.998, 4.32, 9.246], [9.714, 10.3, 9.702], [3.03, 9.41, 10.004], [4.008, 9.13, 7.686], [3.599, 4.684, 9.373], [6.119, 5.39, 8.038], [0.86, 5.498, 9.106], [4.234, 0.393, 11.772], [7.833, 1.213, 13.178], [3.455, 10.267, 8.681], [9.251, 5.097, 10.581], [3.429, 9.506, 11.575], [6.698, 5.622, 6.486], [3.082, 10.198, 5.524], [0.546, 0.24, 10.512], [2.336, 0.606, 7.857], [7.466, 0.144, 11.98], [7.866, 4.524, 6.139], [1.298, 1.746, 12.488], [9.377, 0.523, 6.692], [7.292, 7.122, 6.13], [1.704, 3.716, 6.243], [3.676, 7.601, 5.39], [1.979, 0.696, 6.262], [2.105, 9.693, 12.457], [8.04, 6.086, 12.757], [3.804, 6.419, 7.57], [4.608, 0.813, 9.204], [5.767, 4.126, 11.662], [6.544, 0.975, 10.951], [8.884, 2.026, 6.24], [8.414, 7.812, 9.107], [9.402, 3.874, 8.149], [4.685, 5.792, 8.761], [0.396, 0.261, 6.115], [1.409, 3.349, 10.424], [6.848, 3.453, 12.623], [2.661, 4.949, 5.68], [9.754, 5.168, 9.054], [0.123, 4.007, 5.882], [0.946, 4.433, 12.724], [8.284, 2.779, 13.017], [2.562, 6.25, 11.406], [7.863, 7.379, 10.569], [7.172, 8.71, 6.563], [1.571, 6.004, 12.67], [4.855, 2.928, 11.016], [8.358, 9.813, 6.194], [4.127, 9.036, 6.069], [3.829, 6.07, 5.987], [2.122, 2.226, 5.686], [4.138, 6.622, 11.46], [5.017, 1.332, 10.703], [5.762, 9.239, 5.897], [9.738, 8.74, 9.245], [10.301, 4.95, 16.142], [5.588, 4.71, 20.305], [5.173, -0.157, 14.868], [3.903, 8.549, 22.859], [0.401, 4.668, 24.339], [2.15, 0.712, 23.962], [3.0, 6.148, 16.002], [7.398, 3.305, 22.869], [8.614, 8.418, 16.666], [2.151, 5.964, 23.967], [9.141, 4.715, 22.387], [7.403, 7.112, 24.394], [9.138, -0.536, 22.376], [0.4, 7.11, 24.39], [10.376, 8.584, 20.432], [0.4, 3.302, 22.864], [1.758, 6.578, 17.414], [4.861, 1.464, 17.171], [7.672, 8.324, 20.73], [5.653, 7.434, 22.578], [7.692, 1.756, 17.456], [2.15, 4.714, 22.384], [2.248, 3.698, 18.631], [0.827, 3.671, 17.172], [7.398, 1.86, 24.391], [7.4, 8.551, 22.859], [9.147, 2.188, 22.575], [8.951, 6.746, 20.225], [9.15, 7.434, 22.575], [0.399, 8.55, 22.86], [7.395, -0.582, 24.333], [0.498, 3.295, 20.816], [9.469, 0.694, 17.303], [8.472, -0.232, 15.77], [9.146, 0.714, 23.961], [5.649, 2.188, 22.578], [0.919, 7.942, 18.626], [5.652, 4.716, 22.385], [5.574, 3.497, 18.67], [3.956, 5.95, 20.053], [9.213, 2.697, 20.114], [4.631, 5.5, 16.947], [3.902, -0.585, 24.332], [2.152, 2.185, 22.572], [0.401, 1.858, 24.384], [8.772, -0.549, 20.177], [5.648, -0.535, 22.374], [3.901, 7.109, 24.389], [7.136, 5.937, 19.711], [2.151, 7.435, 22.575], [7.697, 1.119, 20.296], [5.652, 5.964, 23.972], [4.999, 0.19, 19.553], [4.386, 3.477, 16.886], [5.648, 0.71, 23.962], [8.729, 3.423, 14.39], [3.871, 3.459, 20.818], [0.392, -0.583, 24.332], [6.173, 1.518, 18.924], [10.067, 0.917, 19.351], [2.237, 4.864, 20.248], [0.62, 6.149, 19.995], [9.168, 7.417, 14.964], [2.487, 9.045, 18.731], [7.397, 4.668, 24.349], [9.149, 5.965, 23.971], [3.897, 1.857, 24.391], [3.901, 3.301, 22.866], [2.148, -0.538, 22.379], [5.77, 3.338, 15.539], [3.9, 4.667, 24.341], [10.544, 9.32, 17.288], [9.754, 5.377, 14.207], [2.461, 0.998, 19.995], [0.546, 1.766, 16.666], [5.636, 8.401, 14.56], [2.605, 3.958, 16.019], [7.395, 3.528, 20.743], [2.69, -0.206, 16.037], [9.515, 2.841, 11.905], [6.559, 1.304, 15.534], [9.197, 7.164, 18.303], [9.629, 3.593, 18.443], [9.113, 8.293, 13.015], [6.751, 7.853, 16.349], [3.824, 7.908, 15.589], [6.696, 4.944, 10.606], [8.095, -0.796, 18.326], [5.186, 8.134, 18.71], [7.618, 4.869, 17.033]]}, "notes_on_the_results": {"known_limit": "Where our DFT code holds a lanthanide's 4f shell in the core, it uses pslibrary's PAW files with an added f projector. That projector was set by agreement with VASP, so a repeat in VASP isn't wholly independent. "}, "run_times": ["melt and quench of 2 cells with the learned potential PET-MAD, 64 runs (162 atoms): 3,016 to 5,166 s each on 4 vCPUs (AMD EPYC, Intel Xeon).", "r²SCAN relaxation in our DFT code, 126 runs (162 atoms): 286 to 3,027 s each on 16 vCPUs (AMD EPYC, Intel Xeon).", "HSE06 single point in our DFT code, 4 runs (162 atoms): 567 to 840 s each on 16 vCPUs (AMD EPYC)."]}